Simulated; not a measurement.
{"formula": "W3MoSe2S6", "space_group": "P3m1", "property": "refractive index and optical absorption", "method": {"name": "r²SCAN+rVV10 by independent particles, moved to HSE06's gap, without excitons, local fields, phonons or spin–orbit coupling", "program": "dft", "known_error": "In our tests on 54 crystals with direct gaps over 1.2 eV, it missed the refractive index measured below the gap by 3% on average, while Abbe numbers were about a quarter too high, and absorption near the edge was often only half the measured."}, "notes": ["Local fields would lower the index and the absorption most for light polarised perpendicular to its layers. In our tests on four layered semiconductors, that index less the one within the layers was 0.2 to 0.6 too high, so a large birefringence may be half the real one, and a small one many times too small or of the wrong sign. If p, d or f levels of W form a band edge, spin–orbit coupling mixes them, which can brighten a weak or forbidden transition, though not one that parity forbids, and can shrink the spread between polarisations.", "The onsets share the error of HSE06's gap. In our tests on 150 semiconductors to which it gave 1 to 4 eV, HSE06 missed the measured gap by 0.3 eV on average, and was up to about 1 eV too narrow in ionic ones.", "The remaining notes are on the crystal's structure and ground state.", "With spin–orbit coupling a gap in r²SCAN+rVV10 is usually too narrow, so it needn't be nearer the real one than the gap without."], "caution": "Some of these results are doubtful; see the notes after them.", "values": {"refractive_index_at_long_wavelengths": 3.42, "electronic_permittivity": 11.7, "refractive_index_at_589_nm": 4.3, "refractive_index_at_589_nm_by_polarisation": {"across c": 4.77, "along c": 3.16}, "birefringence_at_long_wavelengths": 0.734, "birefringence_at_589_nm": 1.611, "abbe_number": null, "onset_of_direct_absorption_at_1_per_μm_eV": 1.97, "onset_above_band_gap_eV": 0.9, "onset_of_direct_absorption_at_10_per_μm_eV": 2.15, "direct_absorption_at_589_nm_per_μm": 7.3, "efficiency_of_an_ideal_solar_cell_0.5_μm_thick_by_direct_absorption_percent": 11.9}, "structure": {"cell": {"a": 3.202, "c": 25.288}, "sites": [["W", "1a", 0, 0, 0], ["W", "1a", 0, 0, 0.4993], ["W", "1b", "1/3", "2/3", 0.7454], ["Mo", "1b", "1/3", "2/3", 0.2539], ["Se", "1b", "1/3", "2/3", 0.0673], ["Se", "1b", "1/3", "2/3", 0.9327], ["S", "1a", 0, 0, 0.1927], ["S", "1a", 0, 0, 0.315], ["S", "1a", 0, 0, 0.684], ["S", "1a", 0, 0, 0.8068], ["S", "1b", "1/3", "2/3", 0.438], ["S", "1b", "1/3", "2/3", 0.5607]], "relaxed_in": "r²SCAN+rVV10", "starting_structure": "a calculated one from the Alexandria database"}, "ground_state": {"method": "r²SCAN+rVV10", "program": "dft", "energy_above_hull_meV_per_atom": 26, "magnetic_order": "none"}, "notes_on_the_results": {"notes": ["Every transition is moved up by 0.26 eV, which makes the least direct gap 1.07 eV, as in HSE06. That is also its band gap.", "The transition across r²SCAN+rVV10's least direct gap, at K, is forbidden or nearly so: its Kane energy 2|p|²/m is under 0.01 eV. The first transition at that point whose mean Kane energy is 1 eV or more lies 0.92 eV higher.", "Direct absorption that is under 1 per μm, but can still matter in a thick piece, begins at the least direct gap of 1.07 eV.", "Some polarisation reaches 1 per μm at 1.96 eV, and at 2.43 eV all of them do, a spread of 0.47 eV. By axis, it is first reached at 1.96 eV across c and 2.43 eV along c.", "Up to 8 eV, the mean ε₂, smoothed by 0.1 eV, has peaks of 17 at 3.2 eV and 12 at 6.1 eV.", "Light of 589 nm lies above the direct gap, so the index there is the real part of a complex one, which we haven't tested and which can change fast with the wavelength. The mean index rises by 0.3029 from 656 to 486 nm, for an Abbe number of 10.9, which doesn't count, since the crystal absorbs at or near those wavelengths.", "Sunlight (AM1.5G) offers 45.0 mA/cm² above the band gap of 1.07 eV, of which a film 500 nm thick on a mirror, with no reflection at its front, absorbs 17.2. With only the radiative loss of a perfect absorber with that gap, a film's efficiency would be 11.9%.", "Spin–orbit coupling, which is left out, narrows the least direct gap by 0.29 eV, and may move the onsets by as much. The absorption at 589 nm could then be much stronger.", "The remaining notes are on the crystal's structure and ground state.", "At its size, the gap in r²SCAN+rVV10 is typically 20 to 40% too narrow, by our tests, and can be under half the real one."]}, "run_times": {"this_property": ["HSE06 single point with band energies (12 atoms, 144 k-points, bands at 3 k-points): 79 s on 16 vCPUs (AMD EPYC).", "HSE06 single point (12 atoms, 144 k-points): 2.7 min on 16 vCPUs (AMD EPYC).", "r²SCAN+rVV10 single point with independent-particle optics, 2 runs (12 atoms, 225 k-points): 73 s (1 k-point for the optics, 37 empty bands) and 8.0 min (65 empty bands, k·p interpolation between the k-points) on 4 vCPUs (AMD EPYC).", "Together these used 1.7 vCPU-hours."]}}